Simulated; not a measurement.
{"formula": "Tl2SrV2O7", "space_group": "R32", "property": "relaxed structure and formation energy", "method": {"name": "r²SCAN", "program": "our DFT code", "known_error": "On oxides and halides in our tests, it missed measured formation enthalpies by 0.07 eV per atom and volumes by 1% on average. Its competing phases and elements may have used any of our builds. Put on one zero, their energies agreed within 0.13 meV per atom in nine of ten, but about one magnetic run in fifty ended in another state."}, "notes": ["A learned potential took the relaxation's first steps, and DFT finished it. No distortion of lower symmetry was looked for, except any that an order of spins or orbitals brings, so the crystal may be unstable against one.", "The values with spin–orbit coupling rest on a further run, with no atom moved. All the others leave it out. In our tests on six compounds, our DFT code and VASP differed by 0.01 eV per atom on average in the coupling's effect on the formation energy.", "The hull is built from a list of measured and predicted phases of these elements, in the same method. Most of those were relaxed by a learned potential and then loosely by DFT, which in a few left the potential's cell as it was.", "In our tests the cohesive energies of 22 transition metals missed by 0.4 eV per atom on average, and a compound carries its elements' errors in proportion.", "Without spin–orbit coupling, which lowers free atoms of Tl, Pb, Bi and Po, the cohesive energy is too high.", "A label such as O1 counts that element's sites, in the structure's order.", "Our list of phases has no other structure of this formula, so none was compared.", "In our tests on thirteen oxides of pentavalent V, the gap in r²SCAN was from 13% narrower than the measured one to 30% wider, and more often wider."], "structure": {"cell": {"a": 5.689, "c": 23.204}, "sites": [["Tl", "6c", 0, 0, 0.202], ["Sr", "3a", 0, 0, 0], ["V", "6c", 0, 0, 0.4222], ["O", "3b", 0, 0, 0.5], ["O", "18f", 0.0136, 0.289, 0.5998]], "relaxed_in": "r²SCAN", "before_relaxation": {"source": "a calculated one from the Alexandria database", "space_group": "R32", "cell": {"a": 5.849, "c": 23.556}, "sites": [["Tl", "6c", 0, 0, 0.207], ["Sr", "3a", 0, 0, 0], ["V", "6c", 0, 0, 0.4222], ["O", "3b", 0, 0, 0.5], ["O", "18f", 0.0268, 0.2925, 0.6002]]}}, "values": {"formation_energy_eV_per_atom": -2.363, "energy_above_hull_meV_per_atom": 40, "cohesive_energy_eV_per_atom": 5.3, "band_gap_eV": 2.68, "gap_is_direct": false, "least_direct_gap_eV": 2.77, "density_g_per_cm3": 5.44, "volume_Å3_per_atom": 18.06, "magnetic_order": "none", "formation_energy_with_spin_orbit_eV_per_atom": -2.336, "band_gap_with_spin_orbit_eV": 2.64, "least_direct_gap_with_spin_orbit_eV": 2.7, "dimensions_of_bonding": 3, "is_polar": false, "nearest_neighbours_Å": {"V–O": 1.69, "Sr–O": 2.53, "Tl–O": 2.59}, "neighbours": {"Tl": "3 O at 2.59 Å [TlO₃ trigonal pyramid]", "Sr": "6 O at 2.53 Å [distorted SrO₆ trigonal prism]", "V": "4 O (3 at 1.69 and 1 at 1.80 Å) [VO₄ tetrahedron]", "O1": "2 V at 1.80 Å (180° apart)", "O2": "1 V at 1.69 Å, 1 Sr at 2.53 Å and 1 Tl at 2.59 Å"}, "shortest_distances_of_other_pairs_Å": {"Tl–V": 3.43, "V–V": 3.61, "Tl–Tl": 3.67, "Sr–V": 3.88}, "lowest_mixture_of_other_formulas": [{"formula": "Tl4V2O7", "space_group": "P-3m1", "share_of_atoms": 0.542, "formation_energy_eV_per_atom": -1.869, "structure_is_from": "the Materials Project"}, {"formula": "Sr2V2O7", "space_group": "P-1", "share_of_atoms": 0.458, "formation_energy_eV_per_atom": -3.033, "structure_is_from": "the Materials Project"}], "energy_above_that_mixture_meV_per_atom": 40}, "notes_on_the_results": {"notes": ["Through its 3 O, Tl shares corners with 3 Sr and 3 V. Through its 6 O, Sr shares corners with 6 Tl and 6 V. Through its 4 O, V shares corners with 3 Tl, 3 Sr and 1 V (V–O–V 180°).", "The formation energy is relative to hcp Tl, fcc Sr (ferromagnetic in r²SCAN, unlike the real metal; the moments lower that metal by about 8 meV per Sr atom), bcc V and O₂ molecules.", "No moments survive from a start with parallel spins.", "The band gap is indirect, from Γ to the zone-boundary point k = (0.5, 0, 0.5). The least direct gap lies at a point near k = (0, 0, 0.25). Here k is in the reciprocal axes of the conventional cell."]}, "run_times": {"relaxation_and_ground_state": ["The learned potential PET-OMat, first guess at the structure, which DFT may not use (12 atoms): 7 s on 4 vCPUs (Intel Xeon).", "Our DFT code, r²SCAN single point, 3 runs (12 atoms): from 9 s (36 k-points) to 25 s (196 k-points) on 4 vCPUs (Intel Xeon), summing to 55 s.", "Our DFT code, r²SCAN relaxation (12 atoms, 49 k-points, 8 steps): 19 s on 4 vCPUs (Intel Xeon).", "Our DFT code, r²SCAN single point with band energies, 3 runs (12 atoms, 49 k-points): from 13 s (bands at 8 k-points) to 21 s (bands at 36 k-points) on 4 vCPUs (Intel Xeon), summing to 48 s.", "Our DFT code, r²SCAN+SOC single point with band energies (12 atoms, 36 k-points, bands at 10 k-points): 5 s on 16 vCPUs (AMD EPYC).", "Together these used 9.9 vCPU-minutes."]}}